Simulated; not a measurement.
{"formula": "Ba2YRuO6", "space_group": "Fm-3m", "property": "band gap and magnetic moments under pressure", "method": {"name": "r²SCAN, from cells of slightly less and more volume with the shape and atoms relaxed, at 0 K", "program": "dft", "known_error": "In our tests of r²SCAN on nine mostly stiff crystals without moments, the gap's dE/d ln V was on average 1.0 eV from the measured one and its dE/dP 7 meV per GPa, though a soft crystal's error per GPa can be many times that, and those tests say nothing of a magnet's slopes."}, "notes": ["The remaining notes are on the crystal's structure and ground state.", "r²SCAN can choose the wrong magnetic order, or give one to a crystal that really has none."], "caution": "The crystal's structure or ground state is in some doubt; see the notes after the results.", "structure": {"cell": {"a": 8.349}, "sites": [["Ba", "8c", 0.25, 0.25, 0.25], ["Y", "4a", 0, 0, 0], ["Ru", "4b", 0.5, 0.5, 0.5], ["O", "24e", 0.2658, 0, 0]], "relaxed_in": "r²SCAN", "starting_structure": "a guess, made by putting other elements into a known structure and scaling its cell"}, "values": {"gap_slope_with_pressure_meV_per_GPa": -9.2, "gap_slope_with_log_volume_eV": 1.38, "least_direct_gap_slope_with_log_volume_eV": 1.16, "log_moment_slope_with_log_volume": 0.15, "hydrostatic_bulk_modulus_GPa": 149}, "ground_state": {"method": "r²SCAN", "program": "dft", "energy_above_hull_meV_per_atom": 0, "band_gap_eV": 0.94, "magnetic_order": "antiferromagnetic"}, "notes_on_the_results": {"notes": ["With 2% less and more volume (steps of 0.02 in ln V), and the shape and atoms relaxed, in the same magnetic order, the pressure changes by +3.12 and −2.85 GPa, which is a bulk modulus of 149 GPa.", "The r²SCAN gap changes by −28 meV when squeezed and by +27 meV when stretched, so dE/d ln V is 1.38 eV and dE/dP is −9.2 meV per GPa.", "The least direct gap changes by −24 meV when squeezed and by +22 meV when stretched, so its dE/d ln V is 1.16 eV and its dE/dP is −7.8 meV per GPa.", "The integral of the spin density's size, which is 0.30 μB per atom, changes by −0.31% when squeezed and by +0.30% when stretched, so d ln m/d ln V is 0.15.", "The remaining notes are on the crystal's structure and ground state.", "The crystal's relaxation began in space group P2_1/c with 20 atoms in the primitive cell, and ended within 0.03 Å of the higher symmetry of space group Fm-3m.", "Without a U, the gap in r²SCAN of a compound with moments on an open d shell can be several times too narrow.", "The ground state leaves out spin–orbit coupling, which is strong on Ru, and can change or remove the moments, and with them the order and any gap."]}, "run_times": {"this_property": ["r²SCAN relaxation in a fixed cell, 5 runs (20 atoms, 150 k-points, spin-polarised): from 14 s (1 step) to 35 s (3 steps) on 16 vCPUs, summing to 95 s.", "r²SCAN single point with band energies, 3 runs (20 atoms, 150 k-points, bands at 17 k-points, spin-polarised): 12 to 16 s each on 16 vCPUs (AMD EPYC), summing to 41 s.", "Together these used 36 vCPU-minutes."]}}